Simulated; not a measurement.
{"formula": "Mg2PdZn", "space_group": "Cmcm", "property": "orbital make-up of the electronic states", "method": {"name": "r²SCAN, with Löwdin's projections of the states", "program": "our DFT code", "known_error": "In our tests on 61 crystals, our DFT code and VASP agreed within 0.05 eV on a centre and 1 point on a share nine times in ten, but another choice of orbitals often changes a share by 10 to 60% of itself, and typically moves a centre by 0.1 eV, or by 0.3 for an early metal's d and 0.7 for a metal's p."}, "notes": ["Our DFT code projects the states on free atoms' orbitals, made orthogonal by Löwdin's method, and our own script averages over energy, so counts and shares are approximate.", "A shell's centre is the mean energy of the middle 80% of its filled states, over all its element's atoms, and its marks are the means around their 10% and 90% points. Its count includes its share of the bonds, so a formally empty shell has one too.", "In our tests against measurement (in arXiv:1505.05245 and arXiv:2007.11150), r²SCAN put the d states of Zn and Cd 1.6 to 3.2 eV too high.", "Energies are from the Fermi level, and states are counted down to −12 eV, or −17 for Zn 3d. A shell may have gaps between its marks, so its centre is a mean and needn't be a level. Weight in a distant band can pull a mark far out, and the centre too.", "Densities of states are of both spins, and are converged to about 5%, except beside narrow peaks and in dips. Those at the Fermi level are averaged over about 0.1 eV, so beside a steep edge they take in its tail."], "caution": "Some of these results are doubtful; see the notes after them.", "structure": {"cell": {"a": 8.066, "b": 6.798, "c": 4.97}, "sites": [["Mg", "8g", 0.1848, 0.3469, 0.25], ["Pd", "4c", 0, 0.6708, 0.25], ["Zn", "4a", 0, 0, 0]], "relaxed_in": "r²SCAN", "starting_structure": "a guess, made by putting other elements into another crystal's structure, and relaxing or resizing it with learned potentials"}, "values": {"filled_shells": {"Pd 4d": {"electrons_per_atom": 9.7, "centre_eV": -3.3, "lower_mark_eV": -4.2, "upper_mark_eV": -2.4}, "Zn 3d": {"electrons_per_atom": 10.0, "centre_eV": -7.5, "lower_mark_eV": -7.9, "upper_mark_eV": -7.1}}, "states_at_the_fermi_level_per_eV_per_atom": 0.34, "mean_states_per_eV_per_atom_in_ranges_from_the_fermi_level": {"−1.5 to 0 eV": 0.35, "−0.3 to 0 eV": 0.43, "0 to 0.3 eV": 0.31, "0 to 1.5 eV": 0.25}, "shares_at_the_fermi_level_percent": {"Pd 4d": 9, "Zn 3d": 1, "the rest": 91}, "states_at_the_fermi_level_per_eV_per_atom_of_its_element": {"Pd 4d": 0.12, "Zn 3d": 0.007}}, "ground_state": {"method": "r²SCAN", "program": "our DFT code", "energy_above_hull_meV_per_atom": 0, "magnetic_order": "none"}, "notes_on_the_results": {"notes": ["Within 1.5 eV of the Fermi level the density of states, per eV and atom and averaged over about 0.1 eV, is highest (0.46) at −0.25 eV. Within 1.5 eV of the Fermi level it is lowest (0.22) at +0.95 eV.", "The rest of the states lies in shells that aren't named, such as most elements' outer s, or in no orbital, as between the atoms. At the Fermi level it is so large that the named shells are a poor description. Most metals' empty p shells aren't projected on, so their neighbours' counts and shares take in part of that weight.", "The remaining notes are on the crystal's structure and ground state.", "Learned potentials relaxed some other structures of this formula and put them higher, and DFT didn't calculate them, so one may still be lower."]}, "run_times": {"this_property": ["Our DFT code, r²SCAN single point with density of states (8 atoms, 7×7×7 k-mesh, 13×13×13 k-mesh for the density of states): 14 s on 16 vCPUs (AMD EPYC)."]}}